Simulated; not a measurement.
{"formula": "Au3Sn2Sb", "space_group": "C2/c", "property": "Mössbauer parameters", "of": {"nucleus": "121Sb"}, "method": {"name": "r²SCAN", "program": "dft", "known_error": "In our tests its isomer shifts missed 16 measured ones by 0.5 mm/s on average, and its quadrupole couplings missed 83 measured ones of various elements, three of them Sb's, by 10% in the median."}, "notes": ["The parameters are for atoms at rest. Velocities are for the γ ray of 37.13 keV. The coupling is eQVzz, for the ground level's tabulated quadrupole moment Q of −543 mb (Stone, IAEA, INDC(NDS)-0833, 2021).", "The isomer shift is against InSb, from the density at the nucleus by a straight line that is fitted to the measured shifts of 16 sites. In our tests that line put InSb itself at +0.47 mm/s, and not at zero. How well it ranks similar crystals hasn't been tested.", "Spin–orbit coupling is left out, which can move the gradients at and beside Au, Sn and Sb. In our tests it moved some heavy elements' by next to nothing, and Bi's in Bi₂Se₃ by over half."], "values": {"sites": {"Sb": {"isomer_shift_mm_per_s": -2.26, "quadrupole_coupling_mm_per_s": 7.23, "Vzz_1e21_V_per_m2": -16.5, "asymmetry": 0.77, "Vzz_axis": "along b (towards a neighbouring Au)"}}}, "structure": {"cell": {"a": 11.076, "b": 8.614, "c": 6.877, "beta": 112.34}, "sites": [["Au", "4e", 0, 0.1662, 0.25], ["Au", "8f", 0.1691, 0.3363, 0.0829], ["Sn", "8f", 0.1643, 0.0107, 0.0839], ["Sb", "4e", 0, 0.4856, 0.25]], "relaxed_in": "r²SCAN", "starting_structure": "a calculated one from the Alexandria database"}, "ground_state": {"method": "r²SCAN", "program": "dft", "energy_above_hull_meV_per_atom": 50, "magnetic_order": "none"}, "notes_on_the_results": {"notes": ["By Löwdin's projections, Sb's valence shell holds 1.83 s and 3.39 p electrons, of which the p orbital along the axis of Vzz holds 1.28 electrons, and the two across it 1.06 each on average. These counts move charge from anions to cations, so they compare only between sites with like neighbours, and to about 0.03 electron. In our tests such counts followed large changes of a gradient, but not always those of about 10%. In a few test crystals an s electron was worth about −19 mm/s of shift, and a p electron +1."]}, "run_times": {"this_property": ["r²SCAN single point with electric field gradients, 2 runs (12 atoms): 15 s (600 k-points) and 19 s (288 k-points) on 16 vCPUs.", "r²SCAN single point (12 atoms, 288 k-points): 19 s on 16 vCPUs (Intel Xeon).", "Together these used 14 vCPU-minutes."]}}